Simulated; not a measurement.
{"property": "migration barrier of a dopant or an impurity", "host": "HfSiO4", "host_structure": "zircon-type", "guest": "P", "defect": "interstitial P", "charge": 5, "unpaired_electrons": 0, "choice_of_charge": "A rough first look in r²SCAN tried the charges +5, +3, +1 and −1. This one was taken as the lowest of those over part of the gap. It needn't be the stable one at a given Fermi level.", "definition": "The highest point of the lowest path that was found on which the guest can travel without end in at least one direction, counted from the defect's lowest form (a form is a relaxed local minimum), at a fixed charge and spin. As for diffusion in equilibrium, the path needn't pass through that form, though a guest that starts there has to get out of it first. The guest may take a host atom's site while that atom stays beside it (within 3.3 Å for the lowest form, unless the path has a lower one, and about 4.7 Å on the way, or 0.3 Å more in the larger cell). It leaves out the energy to form the defect, and any trapping at others.", "method": "Plane-wave PAW DFT in our DFT code, on the host's r²SCAN lattice, with the supercell fixed and all atoms free. Forms were relaxed from many starts and joined by climbing-image elastic bands, in r²SCAN at 420 eV, in 96 sites with one mean-value k-point. The search then went on from its low forms and hops in 324 sites with the Γ point. In all it took 166 relaxations and 149 bands in r²SCAN. r²SCAN's barrier is from single points on the deciding structures, at 520 eV with one mean-value k-point. HSE06's adds to each of those the change from r²SCAN to HSE06 in the 96-site cell, where both relaxed the forms and the bands. HSE06 had no search of its own. The barrier has no spin polarisation. Single points at 420 eV, with the searches' k-points, then tested the lowest form and the highest saddle against r²SCAN's triplet and, if that lay under 2.5 eV above, against a start with opposite spins. Warnings about magnetism can come from those. A charged cell has a uniform background, and no correction, which would nearly cancel in a barrier. There is no zero-point, thermal, spin–orbit or added dispersion term.", "known_errors": "Against measured barriers of interstitials, r²SCAN missed 13 in covalent semiconductors, mostly silicon, by 0.11 eV on average (at worst 0.75 too low); 5 of H, Li and He in TiO₂, SnO₂ and In₂O₃ by 0.42 eV on average (at worst 1.15 too low); and 10 loosely measured ones, most in nitrides, by 0.43 eV on average (at worst 1.15 too low). HSE06 did about as well. None was of a halogen or in HfO₂, ZrO₂ or Al₂O₃, and a measured barrier can include trapping or be along a harder direction. The search can miss a lower form or path. A second one, with other random starts and twice the effort, moved 3 of 97 barriers by over 0.1 eV. VASP, on the same structures, came within 0.02 eV of 18 r²SCAN barriers of closed-shell defects in hosts with a gap, on average, and 0.11 at worst.", "doubts": ["Some of these results are doubtful; see the notes after them."], "migration_barrier_eV": {"r2SCAN": 1.45, "HSE06": 1.42}, "r2SCAN_barrier_is_for_travel": "along [0 0 1]", "directions": {"about": "These are r²SCAN's as relaxed, and those by extent count from form A. Directions and planes are in the conventional cell, and stand for their equivalents, which together may span more dimensions than one path does. All but the lowest had a lighter search, and so are upper bounds.", "r2SCAN_barriers_by_extent_of_travel_eV": {"along [0 0 1]": 1.45, "in all three dimensions": 1.6}}, "path": {"about": "Structures and energies here are r²SCAN's as relaxed, before the final single points, and energies count from form A. A letter stands for all of a form's copies by symmetry, and a hop may be taken either way. Up to five of the lowest forms are listed, with those on the path. Other atoms than those named may lie well off their sites.", "forms": {"A": {"r2SCAN_energy_eV": 0.0, "is": "P between the sites. Nearest to the guest are 4 O at 1.50 to 1.60 Å."}, "B": {"r2SCAN_energy_eV": 0.25, "is": "P on a site of Si, with a displaced Si atom 3.2 Å from it. Nearest to the guest are 4 O at 1.52 to 1.62 Å."}, "C": {"r2SCAN_energy_eV": 0.29, "is": "P between the sites. Nearest to the guest are 4 O at 1.55 Å."}, "D": {"r2SCAN_energy_eV": 0.45, "is": "P on a site of Si, with a displaced Si atom 2.8 Å from it. Nearest to the guest are 4 O at 1.50 to 1.65 Å."}, "E": {"r2SCAN_energy_eV": 0.7, "is": "P between the sites, with a displaced Si atom 3.5 Å from it. Nearest to the guest are 4 O at 1.51 to 1.63 Å."}, "F": {"r2SCAN_energy_eV": 0.72, "is": "P on a site of Si, with a displaced Si atom 2.5 Å from it. Nearest to the guest are 4 O at 1.49 to 1.63 Å."}}, "hops": [{"hop": 1, "between": ["E", "A"], "largest_moves": "P by 0.9 Å, Si by 0.8 Å and O by 0.8 Å", "r2SCAN_energies_along_it_eV": [0.7, 1.45, 0.95, 0.77, 0.47, 0.0], "is_the_highest": true}, {"hop": 2, "between": ["E", "C"], "largest_moves": "Si by 1.3 Å", "r2SCAN_energies_along_it_eV": [0.7, 1.0, 1.34, 1.13, 0.62, 0.29]}], "a_sequence_of_hops_that_repeats": [1, 2, 2, 1], "at_the_highest_saddle": "Nearest to the guest are 3 O at 1.53 to 1.56 Å and 2 O at 1.88 to 2.00 Å."}, "r2SCAN_as_relaxed_by_sites_in_the_supercell_eV": {"96": 1.7, "324": 1.45, "96, for the larger cell's form and saddle": 1.75}, "structures": {"about": "The cells are the host's r²SCAN ones. The atoms are those within 4.5 Å of the guest, in Å from it, as r²SCAN relaxed them. The saddle needn't lie beside the lowest form.", "space_group": "I4_1/amd (141)", "conventional_cell_ang": [[6.582, 0.0, 0.0], [0.0, 6.582, 0.0], [0.0, 0.0, 5.971]], "supercell_ang": [[-9.872, 9.872, 8.957], [9.872, -9.872, 8.957], [9.872, 9.872, -8.957]], "lowest_form": ["P 0.00 0.00 0.00", "O 1.06 -0.02 1.06", "O 0.02 -1.06 -1.06", "O -1.50 -0.05 0.56", "O 0.06 1.50 -0.56", "Si -1.93 -1.45 1.56", "Si 1.45 1.93 -1.56", "O -2.08 0.74 -1.85", "O -0.74 2.09 1.85", "Hf -2.12 -1.41 -1.66", "Hf 1.42 2.12 1.66", "Hf -2.16 2.16 0.00", "O -0.71 -1.48 2.59", "O 1.48 0.71 -2.59", "O -1.99 -2.48 0.33", "O 2.48 1.99 -0.33", "O 1.49 -2.58 1.15", "O 2.58 -1.49 -1.15", "Hf 1.32 -1.35 3.08", "Hf 1.35 -1.32 -3.08", "Si 2.59 -2.59 0.00", "O 1.30 0.78 3.41", "O -0.78 -1.30 -3.41", "Si -1.99 1.94 -2.96", "Si -1.94 1.99 2.96", "O -1.96 3.17 -1.88", "O -3.17 1.96 1.88", "O -3.17 -1.24 2.51", "O 1.24 3.17 -2.51", "O 1.13 -3.33 -2.57", "O 3.33 -1.13 2.57", "O -4.05 -1.26 -1.05", "O 1.26 4.05 1.05", "O -1.96 -3.42 -1.95", "O 3.43 1.96 1.95", "O -1.90 0.75 4.01", "O -0.75 1.90 -4.01"], "highest_saddle": ["P 0.00 0.00 0.00", "O 0.12 -0.97 -1.18", "O 1.33 0.23 0.74", "O -1.54 0.25 0.08", "O 0.21 1.70 -0.77", "O -0.38 -1.07 1.64", "O -0.59 2.26 1.56", "Hf -1.96 -1.14 -1.89", "Si -1.86 -1.77 1.57", "O 1.71 -2.40 0.81", "Hf 1.53 2.32 1.27", "Hf -1.97 2.31 -0.37", "O -1.94 0.96 -2.26", "O -2.01 -2.41 0.12", "Si 1.49 2.08 -1.82", "Hf 1.51 -1.10 2.66", "O 2.74 -1.28 -1.51", "O 1.56 0.90 -2.91", "O 2.64 2.22 -0.70", "O 1.45 0.99 3.08", "Si 2.76 -2.38 -0.37", "O -3.00 -0.88 2.26", "Hf 1.49 -1.11 -3.41", "O -0.62 -1.08 -3.68", "Si -1.82 2.24 2.63", "O -3.04 2.21 1.56", "O -1.78 1.02 3.73", "O 3.51 -0.92 2.23", "O -3.92 -1.04 -1.39", "O -1.81 -3.19 -2.25", "Si -1.86 2.18 -3.33", "O -1.74 -2.80 2.97", "O -1.81 3.39 -2.23", "O 3.56 2.17 1.60", "O 0.27 -4.40 -0.72", "O 1.30 -3.13 -2.92"]}, "notes_on_the_results": {"doubts": ["r²SCAN's barrier changed by -0.31 eV from the smaller supercell to the larger, so it may not be converged in the cell's size.", "In r²SCAN a form with the displaced host atom further from the guest, or the host further rearranged, lies up to 0.6 eV below the lowest compact form. It isn't the zero here, so the barrier may be too low by that much, or the defect may break up before it travels."]}, "warnings_in_any_run_including_those_set_aside": {"cutoff_below_recommended": "The cutoff of 420 eV is below the recommended 500 eV.", "lost_moment": "An atom or the cell lost its initial magnetic moment.", "changed_spin": "The magnetic moment of an atom or the cell changed by 0.1 Bohr magnetons between two SCF runs.", "changed_orbitals": "An atom's p, d or f electrons moved to other orbitals or atoms between two SCF runs.", "neb_end_point": "The last end point is at least 0.050 eV higher than another geometry on the same side of the energy maximum, so the barrier from this end point is underestimated."}, "run_times": ["a first look at one charge, with several r²SCAN relaxations side by side, in our DFT code (97 atoms): 557 s on 16 vCPUs (AMD EPYC).", "a stretch of the search, which is many r²SCAN relaxations and elastic bands, in our DFT code, 5 runs (97 to 325 atoms): 2,356 to 6,429 s each on 16 vCPUs (AMD EPYC).", "r²SCAN single point, in our DFT code, 2 runs (97 atoms): 30 to 43 s each on 16 vCPUs (AMD EPYC).", "r²SCAN single point, at the higher cutoff and on the finer mesh, in our DFT code, 5 runs (325 atoms): 141 to 213 s each on 16 vCPUs (AMD EPYC).", "relaxations in r²SCAN and then in HSE06, in our DFT code (97 atoms): 107 s on 16 vCPUs (AMD EPYC).", "elastic bands in r²SCAN and then in HSE06, with their ends' relaxations, in our DFT code, 4 runs (97 atoms): 325 to 426 s each on 16 vCPUs (AMD EPYC).", "HSE06 single point, in our DFT code (97 atoms): 70 s on 16 vCPUs (AMD EPYC).", "r²SCAN single points that test a closed shell against spin-polarised states, in our DFT code, 3 runs (97 to 325 atoms): 70 to 491 s each on 16 vCPUs (AMD EPYC)."]}